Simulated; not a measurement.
{"formula": "Li3OsBr8", "space_group": "C222", "property": "magnetic ground state among collinear orders", "method": {"name": "r²SCAN+rVV10", "program": "dft", "known_error": "On insulators without a U in our tests, it told rightly whether a magnet has a net moment or is an antiferromagnet in 124 of 135, missed measured ordered moments by 0.4 μB on average, and gave an order to 9 of 22 that really have none. Its competing phases and elements may have used any of our builds. Put on one zero, their energies agreed within 0.13 meV per atom in nine of ten, but about one magnetic run in fifty ended in another state."}, "notes": ["The moments are spins alone, and a site's is that within a sphere whose radius is about 0.4 of its atom's shortest bond. That holds only a third to three quarters of a 4d or 5d ion's spin.", "A label such as Br2 counts that element's sites, in the structure's order.", "The values with spin–orbit coupling rest on a further run, with no atom moved and the spins started along c. All the others leave it out.", "The ground state's two gaps alone don't show whether spin–orbit coupling has inverted the bands.", "Without a U, the gap in r²SCAN+rVV10 of a compound with moments on an open d shell can be several times too narrow.", "The magnetic orders were compared without spin–orbit coupling, which is strong on Os, and can change which is lowest."], "caution": "Some of these results are doubtful; see the notes after them.", "values": {"magnetic_order": "antiferromagnetic", "kind_of_order_is_decided_in_this_method": true, "net_moment_μB_per_formula_unit": 0.0, "site_moments_μB": {"Os": [1.59, -1.59], "Br2": [0.1, -0.1], "Br3": [0.06, -0.06]}, "with_spin_orbit": {"sizes_of_spin_moments_μB": {"Os": 1.5}}, "without_it_on_the_same_k_points": {"sizes_of_spin_moments_μB": {"Os": 1.59}}, "list_of_orders": [{"order": "the ground state's order (spins opposed in all of the Os–Os pairs at 6.42 Å and all at 7.73 Å)", "energy_meV_per_magnetic_atom": -28}, {"order": "spins opposed in all of the Os–Os pairs at 6.42 Å and none at 7.73 Å", "energy_meV_per_magnetic_atom": -24}, {"order": "spins opposed in half of the Os–Os pairs at 6.42 Å and all at 7.73 Å", "energy_meV_per_magnetic_atom": -19.2}, {"order": "spins opposed in half of the Os–Os pairs at 6.42 Å and none at 7.73 Å", "energy_meV_per_magnetic_atom": -14.8}, {"order": "parallel spins", "energy_meV_per_magnetic_atom": 0}]}, "structure": {"cell": {"a": 7.735, "b": 10.258, "c": 7.729}, "sites": [["Li", "2a", 0, 0, 0], ["Li", "4k", 0.25, 0.25, 0.8004], ["Os", "2d", 0, 0, 0.5], ["Br", "4g", 0, 0.2544, 0], ["Br", "4h", 0, 0.2388, 0.5], ["Br", "8l", 0.2295, -0.0017, 0.7251]], "relaxed_in": "r²SCAN+rVV10", "starting_structure": "a calculated one from the Alexandria database"}, "ground_state": {"method": "r²SCAN+rVV10", "program": "dft", "energy_above_hull_meV_per_atom": 46}, "notes_on_the_results": {"notes": ["By their coarse meshes of k-points, the list's energies can be several meV off.", "Spins are opposed in all of the Os–Os pairs at 6.42 Å and in half at 7.73 Å. With its spins parallel, the net moment is 3.00 μB per formula unit, which counts the spin outside the spheres too.", "This is the lowest state found from seven collinear starts. The list's distances and energies, per Os, are from rougher runs with fewer k-points, on the structure relaxed from parallel spins. With the full k-points, and relaxed only where that promised a gain, this state lies 28 meV per Os below parallel spins. Relaxing this order promised next to no gain, so its structure is the one to which the parallel start relaxed. The list leaves out further states, from −4.6 up."]}}